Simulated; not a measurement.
{"series": "Li through sheets with two chalcogen vacancies, one in each face and as close as they can be", "what_changes": "the sheet", "about": "These values are gathered from the members' own records, and the series may have further members that aren't given here. A pair of members is compared in the methods that have both. The methods disagree on it if two put it in opposite orders, each by more than any stated margin, and it's otherwise too close to tell if one is within that margin. Signs are counted likewise. A percentage is null where the mean size is within the margin. Agreement between methods doesn't show that they're right.", "quantities": [{"quantity": "the barrier for one neutral atom to pass through, from where it lands on the upper face (0 where it falls into the opening; a low one can hide a deep trap, as it leaves out the energy to get away), in eV", "methods_and_checks": ["Plane-wave PAW DFT in our DFT code, on a neutral, free-standing sheet. r²SCAN+rVV10 (in TaS₂ and NbS₂, rev-vdW-DF2) relaxed the minima and paths, which the learned potential PET-MAD-S 1.6 proposed, and the other functionals are single points at its structures. The barriers are unchecked, as we found no measured one for a metal's passage through a known opening. Against related measurements, mostly on supported sheets or bulk crystals, r²SCAN+rVV10 missed two of our marks. Taking a top under the free atom's energy plus 0.3 eV as passable, it gave 4 of 5 reported outcomes (3 of them inferred with DFT's help), but not the only one that was blocked, Au at bilayer silica. For K on graphene it gave a binding 46% (0.46 eV) stronger, and a height just over 7% lower, than those on graphite, against marks of 25% and 7%. It met our marks on 6 bond lengths in graphene's holes (1.2% off on average; 4 are EXAFS fits of N-doped carbon powders) and on adatoms' sites and magnetism (5 of 6 right, but not Co's site). The search can miss a lower path or minimum. A second one, with other random starts and twice the effort, moved 5 of 58 random cases' barriers by over 0.1 eV: one down by 0.4 eV (53%), and four up by 8 to 14%. Another learned potential led DFT to a barrier over 0.1 eV lower in 2 of 27 (by 4 to 5%), and to such a deeper minimum in 1 of 28 (by 7% of its binding). Cells about twice as large moved 10 barriers by 0.05 eV on average (1.5% of their mean, but 45% of the smallest), and their binding energies by up to 7%, though the cases that depend most on the k-mesh weren't among them. In 4 cases VASP, on the same structures, differed by up to 0.02 eV in the barrier (at most 8%) and up to 0.13 eV in the binding energy (29% of that one)."], "members": [{"member": "monolayer 1H-MoSe₂", "r²SCAN+rVV10": 3.75, "HSE06+rVV10": 3.49, "rev-vdW-DF2": 3.98, "RPBE": 3.92}, {"member": "monolayer 1H-MoS₂", "note": "The path crosses the sheet about 3.5 Å from the defect's middle, and so beside the opening.", "r²SCAN+rVV10": 4.64, "HSE06+rVV10": 4.6, "rev-vdW-DF2": 4.48, "RPBE": 4.55}, {"member": "monolayer 1H-MoTe₂", "r²SCAN+rVV10": 1.56, "HSE06+rVV10": 1.39, "rev-vdW-DF2": 1.63, "RPBE": 1.55}, {"member": "monolayer 1H-NbS₂", "rev-vdW-DF2": 2.8, "r²SCAN+rVV10": 2.95, "RPBE": 2.58}, {"member": "monolayer 1H-TaS₂", "note": "In rev-vdW-DF2 the cell's moment is 1 μB at the upper landing and 0 at the top, so the barrier assumes that the spin changes freely on the way.", "rev-vdW-DF2": 2.83, "r²SCAN+rVV10": 2.95, "RPBE": 2.81}, {"member": "monolayer 1H-WSe₂", "note": "The path crosses the sheet about 3.7 Å from the defect's middle, and so beside the opening.", "r²SCAN+rVV10": 3.52, "HSE06+rVV10": 3.52, "rev-vdW-DF2": 3.41, "RPBE": 3.47}, {"member": "monolayer 1H-WS₂", "note": "The path crosses the sheet about 3.6 Å from the defect's middle, and so beside the opening.", "r²SCAN+rVV10": 5.1, "HSE06+rVV10": 5.1, "rev-vdW-DF2": 4.98, "RPBE": 5.08}, {"member": "monolayer 1T-HfSe₂", "r²SCAN+rVV10": 1.31, "HSE06+rVV10": 1.35, "rev-vdW-DF2": 0.96, "RPBE": 1.13}, {"member": "monolayer 1T-HfS₂", "r²SCAN+rVV10": 2.25, "HSE06+rVV10": 2.21, "rev-vdW-DF2": 1.86, "RPBE": 2.02}, {"member": "monolayer 1T-PtSe₂", "note": "The finer k-mesh moved r²SCAN+rVV10's barrier from 0.80 to 0.94 eV, so it probably depends on the cell's size too.", "r²SCAN+rVV10": 0.94, "HSE06+rVV10": 0.95, "rev-vdW-DF2": 0.94, "RPBE": 0.99}, {"member": "monolayer 1T-PtS₂", "r²SCAN+rVV10": 1.53, "HSE06+rVV10": 1.6, "rev-vdW-DF2": 1.48, "RPBE": 1.44}, {"member": "monolayer 1T-SnS₂", "r²SCAN+rVV10": 1.31, "HSE06+rVV10": 1.21, "rev-vdW-DF2": 1.35, "RPBE": 1.2}, {"member": "monolayer 1T-TiS₂", "note": "In r²SCAN+rVV10 the cell's moment is 5 μB at the upper landing and 1 at the top, so the barrier assumes that the spin changes freely on the way. ", "r²SCAN+rVV10": 1.61, "HSE06+rVV10": 1.51, "rev-vdW-DF2": 1.4, "RPBE": 1.53}, {"member": "monolayer 1T-ZrS₂", "note": "In r²SCAN+rVV10 the cell's moment is 1 μB at the upper landing and 3 at the top, so the barrier assumes that the spin changes freely on the way. ", "r²SCAN+rVV10": 1.79, "HSE06+rVV10": 1.6, "rev-vdW-DF2": 1.64, "RPBE": 1.47}], "agreement": {"margin": 0.1, "all methods": {"on_each_member's_sign": {"agree": 14, "disagree": 0}, "on_each_pair's_order": {"agree": 79, "disagree": 3, "too_close_to_tell": 9}}, "rev-vdW-DF2 against r²SCAN+rVV10": {"on_each_member's_sign": {"agree": 14, "disagree": 0}, "on_each_pair's_order": {"agree": 83, "disagree": 0, "too_close_to_tell": 8}, "mean_difference": -0.105, "mean_absolute_difference_as_percent_of_the_mean_size": 6.1, "mean_absolute_difference_in_changes_between_members_as_percent_of_their_mean_size": 12.1}, "RPBE against r²SCAN+rVV10": {"on_each_member's_sign": {"agree": 14, "disagree": 0}, "on_each_pair's_order": {"agree": 83, "disagree": 0, "too_close_to_tell": 8}, "mean_difference": -0.105, "mean_absolute_difference_as_percent_of_the_mean_size": 5.4, "mean_absolute_difference_in_changes_between_members_as_percent_of_their_mean_size": 10.7}, "HSE06+rVV10 against r²SCAN+rVV10": {"on_each_member's_sign": {"agree": 12, "disagree": 0}, "on_each_pair's_order": {"agree": 58, "disagree": 0, "too_close_to_tell": 8}, "mean_difference": -0.065, "mean_absolute_difference_as_percent_of_the_mean_size": 3.5, "mean_absolute_difference_in_changes_between_members_as_percent_of_their_mean_size": 7.4}}}, {"quantity": "the atom's binding energy in the deepest minimum that was found at the opening with the sheet's atoms in their places, from the free atom (positive where it binds), in eV", "methods_and_checks": ["Plane-wave PAW DFT in our DFT code, on a neutral, free-standing sheet. r²SCAN+rVV10 (in TaS₂ and NbS₂, rev-vdW-DF2) relaxed the minima and paths, which the learned potential PET-MAD-S 1.6 proposed, and the other functionals are single points at its structures. The barriers are unchecked, as we found no measured one for a metal's passage through a known opening. Against related measurements, mostly on supported sheets or bulk crystals, r²SCAN+rVV10 missed two of our marks. Taking a top under the free atom's energy plus 0.3 eV as passable, it gave 4 of 5 reported outcomes (3 of them inferred with DFT's help), but not the only one that was blocked, Au at bilayer silica. For K on graphene it gave a binding 46% (0.46 eV) stronger, and a height just over 7% lower, than those on graphite, against marks of 25% and 7%. It met our marks on 6 bond lengths in graphene's holes (1.2% off on average; 4 are EXAFS fits of N-doped carbon powders) and on adatoms' sites and magnetism (5 of 6 right, but not Co's site). The search can miss a lower path or minimum. A second one, with other random starts and twice the effort, moved 5 of 58 random cases' barriers by over 0.1 eV: one down by 0.4 eV (53%), and four up by 8 to 14%. Another learned potential led DFT to a barrier over 0.1 eV lower in 2 of 27 (by 4 to 5%), and to such a deeper minimum in 1 of 28 (by 7% of its binding). Cells about twice as large moved 10 barriers by 0.05 eV on average (1.5% of their mean, but 45% of the smallest), and their binding energies by up to 7%, though the cases that depend most on the k-mesh weren't among them. In 4 cases VASP, on the same structures, differed by up to 0.02 eV in the barrier (at most 8%) and up to 0.13 eV in the binding energy (29% of that one)."], "members": [{"member": "monolayer 1H-MoSe₂", "r²SCAN+rVV10": 2.45, "HSE06+rVV10": 2.6, "rev-vdW-DF2": 2.25, "RPBE": 2.01}, {"member": "monolayer 1H-MoS₂", "note": "The path crosses the sheet about 3.5 Å from the defect's middle, and so beside the opening.", "r²SCAN+rVV10": 2.67, "HSE06+rVV10": 2.81, "rev-vdW-DF2": 2.46, "RPBE": 2.21}, {"member": "monolayer 1H-MoTe₂", "r²SCAN+rVV10": 2.35, "HSE06+rVV10": 2.54, "rev-vdW-DF2": 2.16, "RPBE": 1.93}, {"member": "monolayer 1H-NbS₂", "note": "In rev-vdW-DF2 a minimum with an atom of the sheet out of its place lies 0.38 eV deeper. In rev-vdW-DF2 a minimum away from the opening lies 0.05 eV deeper.", "rev-vdW-DF2": 3.56, "r²SCAN+rVV10": 3.65, "RPBE": 3.29}, {"member": "monolayer 1H-TaS₂", "note": "In rev-vdW-DF2 a minimum with an atom of the sheet out of its place lies 0.62 eV deeper. In rev-vdW-DF2 a minimum away from the opening lies 0.39 eV deeper.", "rev-vdW-DF2": 3.04, "r²SCAN+rVV10": 3.21, "RPBE": 2.77}, {"member": "monolayer 1H-WSe₂", "note": "The path crosses the sheet about 3.7 Å from the defect's middle, and so beside the opening.", "r²SCAN+rVV10": 2.22, "HSE06+rVV10": 2.31, "rev-vdW-DF2": 2.05, "RPBE": 1.8}, {"member": "monolayer 1H-WS₂", "note": "The path crosses the sheet about 3.6 Å from the defect's middle, and so beside the opening.", "r²SCAN+rVV10": 2.38, "HSE06+rVV10": 2.45, "rev-vdW-DF2": 2.21, "RPBE": 1.95}, {"member": "monolayer 1T-HfSe₂", "r²SCAN+rVV10": 2.4, "HSE06+rVV10": 2.44, "rev-vdW-DF2": 2.32, "RPBE": 2.1}, {"member": "monolayer 1T-HfS₂", "note": "In r²SCAN+rVV10 a minimum away from the opening lies 0.06 eV deeper.", "r²SCAN+rVV10": 2.77, "HSE06+rVV10": 2.79, "rev-vdW-DF2": 2.67, "RPBE": 2.46}, {"member": "monolayer 1T-PtSe₂", "note": "The finer k-mesh moved r²SCAN+rVV10's barrier from 0.80 to 0.94 eV, so it probably depends on the cell's size too.", "r²SCAN+rVV10": 3.06, "HSE06+rVV10": 3.12, "rev-vdW-DF2": 2.86, "RPBE": 2.58}, {"member": "monolayer 1T-PtS₂", "r²SCAN+rVV10": 3.21, "HSE06+rVV10": 3.32, "rev-vdW-DF2": 2.97, "RPBE": 2.7}, {"member": "monolayer 1T-SnS₂", "r²SCAN+rVV10": 2.83, "HSE06+rVV10": 2.74, "rev-vdW-DF2": 2.8, "RPBE": 2.5}, {"member": "monolayer 1T-TiS₂", "r²SCAN+rVV10": 3.29, "HSE06+rVV10": 3.44, "rev-vdW-DF2": 3.12, "RPBE": 2.91}, {"member": "monolayer 1T-ZrS₂", "note": "In r²SCAN+rVV10 a minimum away from the opening lies 0.32 eV deeper. ", "r²SCAN+rVV10": 2.87, "HSE06+rVV10": 2.77, "rev-vdW-DF2": 2.84, "RPBE": 2.64}], "agreement": {"margin": 0.1, "all methods": {"on_each_member's_sign": {"agree": 14, "disagree": 0}, "on_each_pair's_order": {"agree": 73, "disagree": 0, "too_close_to_tell": 18}}, "rev-vdW-DF2 against r²SCAN+rVV10": {"on_each_member's_sign": {"agree": 14, "disagree": 0}, "on_each_pair's_order": {"agree": 76, "disagree": 0, "too_close_to_tell": 15}, "mean_difference": -0.146, "mean_absolute_difference_as_percent_of_the_mean_size": 5.2, "mean_absolute_difference_in_changes_between_members_as_percent_of_their_mean_size": 15.3}, "RPBE against r²SCAN+rVV10": {"on_each_member's_sign": {"agree": 14, "disagree": 0}, "on_each_pair's_order": {"agree": 75, "disagree": 0, "too_close_to_tell": 16}, "mean_difference": -0.394, "mean_absolute_difference_as_percent_of_the_mean_size": 14.0, "mean_absolute_difference_in_changes_between_members_as_percent_of_their_mean_size": 18.1}, "HSE06+rVV10 against r²SCAN+rVV10": {"on_each_member's_sign": {"agree": 12, "disagree": 0}, "on_each_pair's_order": {"agree": 53, "disagree": 0, "too_close_to_tell": 13}, "mean_difference": 0.0692, "mean_absolute_difference_as_percent_of_the_mean_size": 3.7, "mean_absolute_difference_in_changes_between_members_as_percent_of_their_mean_size": 24.9}}}]}